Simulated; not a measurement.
{"formula": "LaRh2P", "space_group": "Cmcm", "property": "orbital make-up of the electronic states", "method": {"name": "r²SCAN, with Löwdin's projections of the states", "program": "our DFT code", "known_error": "In our tests on 61 crystals, our DFT code and VASP agreed within 0.05 eV on a centre and 1 point on a share nine times in ten, but another choice of orbitals often changes a share by 10 to 60% of itself, and typically moves a centre by 0.1 eV, or by 0.3 for an early metal's d and 0.7 for a metal's p."}, "notes": ["Our DFT code projects the states on free atoms' orbitals, made orthogonal by Löwdin's method, and our own script averages over energy, so counts and shares are approximate.", "A shell's centre is the mean energy of the middle 80% of its filled states, over all its element's atoms, and its marks are the means around their 10% and 90% points. Its count includes its share of the bonds, so a formally empty shell has one too.", "Energies are from the Fermi level, and states are counted down to −12 eV, or −17 for La 5d and P 3p. A shell may have gaps between its marks, so its centre is a mean and needn't be a level. Weight in a distant band can pull a mark far out, and the centre too.", "Densities of states are of both spins, and are converged to about 5%, except beside narrow peaks and in dips. Those at the Fermi level are averaged over about 0.1 eV, so beside a steep edge they take in its tail.", "The rest of the states lies in shells that aren't named, such as most elements' outer s, or in no orbital, as between the atoms. Most metals' empty p shells aren't projected on, so their neighbours' counts and shares take in part of that weight.", "The d shell of La is wide enough to take in part of the neighbours' states, so its weight in the filled states and at the Fermi level can be too high.", "The f shell of La is empty in the free atom, so its count is mixed in from other states, and its weight in the filled states and at the Fermi level depends much on the projection."], "values": {"filled_shells": {"La 5d": {"electrons_per_atom": 2.1, "centre_eV": -2.96, "lower_mark_eV": -7.3, "upper_mark_eV": -0.7}, "La 4f": {"electrons_per_atom": 0.2, "centre_eV": -2.09, "lower_mark_eV": -4.3, "upper_mark_eV": -0.5}, "Rh 4d": {"electrons_per_atom": 8.3, "centre_eV": -3.02, "lower_mark_eV": -5.5, "upper_mark_eV": -1.4}, "P 3p": {"electrons_per_atom": 3.4, "centre_eV": -5.11, "lower_mark_eV": -6.5, "upper_mark_eV": -1.7}}, "states_at_the_fermi_level_per_eV_per_atom": 0.46, "mean_states_per_eV_per_atom_in_ranges_from_the_fermi_level": {"−1.5 to 0 eV": 0.48, "−0.3 to 0 eV": 0.39, "0 to 0.3 eV": 0.51, "0 to 1.5 eV": 0.68}, "shares_at_the_fermi_level_percent": {"Rh 4d": 48, "La 5d": 21, "P 3p": 14, "La 4f": 3, "the rest": 13}, "states_at_the_fermi_level_per_eV_per_atom_of_its_element": {"La 5d": 0.39, "La 4f": 0.064, "Rh 4d": 0.44, "P 3p": 0.25}}, "structure": {"cell": {"a": 4.014, "b": 18.321, "c": 3.981}, "sites": [["La", "4c", 0, 0.0995, 0.25], ["Rh", "4c", 0, 0.4484, 0.25], ["Rh", "4c", 0, 0.7505, 0.25], ["P", "4c", 0, 0.3222, 0.25]], "relaxed_in": "r²SCAN", "starting_structure": "a calculated one from the Open Quantum Materials Database"}, "ground_state": {"method": "r²SCAN", "program": "our DFT code", "energy_above_hull_meV_per_atom": 0, "magnetic_order": "none"}, "notes_on_the_results": {"notes": ["Within 1.5 eV of the Fermi level the density of states, per eV and atom and averaged over about 0.1 eV, is highest (0.92) at the lower end of that range. Within 1.5 eV of the Fermi level it is lowest (0.24) at −0.40 eV."]}, "run_times": {"this_property": ["Our DFT code, r²SCAN single point with density of states (8 atoms, 9×9×9 k-mesh, 17×17×17 k-mesh for the density of states): 45 s on 16 vCPUs (AMD EPYC)."]}}